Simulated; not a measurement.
{"formula": "K3Pr2HoO6", "space_group": "C2/m", "property": "refractive index and optical absorption", "method": {"name": "r²SCAN by independent particles, moved to HSE06's gap, without excitons, local fields, phonons or spin–orbit coupling", "program": "our DFT code", "known_error": "We have no test with 4f electrons held in the core, and in our tests on 54 other crystals with direct gaps over 1.2 eV, it missed the refractive index measured below the gap by 3% on average."}, "notes": ["The 4f electrons of Pr and Ho are held in the core, so every transition from or to them is missing, and the real crystal can absorb light below these onsets.", "Coordinates of k are in the reciprocal axes of the conventional cell.", "The remaining notes are on the crystal's structure and ground state.", "Pr and Ho are calculated as trivalent, with their 4f electrons held in the core, so those moments and levels are left out. Their PAW files are pslibrary's, regenerated with an added f projector that was set by agreement with VASP.", "Pr's filled 4f level can really lie above the anions' bands, and narrow the gap greatly.", "The gap in r²SCAN is usually too narrow, unless a real 4f level lies inside it."], "values": {"refractive_index_at_long_wavelengths": 1.83, "electronic_permittivity": 3.36, "refractive_index_at_589_nm": 1.86, "refractive_index_at_589_nm_by_polarisation": {"perpendicular to the ab plane": 1.8, "along a": 1.9, "along b": 1.9}, "birefringence_at_long_wavelengths": 0.088, "birefringence_at_589_nm": 0.095, "abbe_number": 37, "onset_of_direct_absorption_at_1_per_μm_eV": 5.27, "onset_above_band_gap_eV": 0.1, "onset_of_direct_absorption_at_10_per_μm_eV": 5.51, "direct_absorption_at_589_nm_per_μm": 0, "efficiency_of_an_ideal_solar_cell_0.5_μm_thick_by_direct_absorption_percent": 0.0}, "structure": {"cell": {"a": 6.211, "b": 10.76, "c": 6.567, "beta": 108.35}, "sites": [["K", "2a", 0, 0, 0], ["K", "4g", 0, 0.3365, 0], ["Pr", "4h", 0, 0.1668, 0.5], ["Ho", "2d", 0, 0.5, 0.5], ["O", "4i", 0.2453, 0, 0.6907], ["O", "8j", 0.2228, 0.3409, 0.6915]], "relaxed_in": "r²SCAN", "starting_structure": "a calculated one from the Alexandria database"}, "ground_state": {"method": "r²SCAN", "program": "our DFT code", "energy_above_hull_meV_per_atom": 10, "magnetic_order_without_4f_moments": "none"}, "notes_on_the_results": {"notes": ["Every transition is moved up by 1.04 eV, which makes the least direct gap 5.25 eV, as in HSE06. The band gap in HSE06 is 5.17 eV, and without phonons nothing is absorbed between the two.", "The transition across r²SCAN's least direct gap, at the zone-boundary point k = (0, 1, 0), is weak: its Kane energy 2|p|²/m is 0.87 eV, as a mean over polarisations. That is summed over the 2 transitions within about 0.03 eV of the lowest. The first transition at that point whose mean Kane energy is 1 eV or more lies 2.80 eV higher.", "The polarisations' onsets lie close together: their spread, from where one reaches 1 per μm to where all do, is 0.07 eV.", "Up to 12 eV, the mean ε₂, smoothed by 0.1 eV, has peaks of 2.7 at 6.6 eV, 3.8 at 7.9 eV, 4.5 at 10.2 eV and 3.7 at 11.5 eV.", "The onsets share the error of HSE06's gap. In our tests on crystals other than halides to which it gave 4 to 6 eV, HSE06 missed 14 measured band gaps by 0.4 eV on average, nearly always too narrow, and 28 edges of absorption by as much, either way."]}, "run_times": {"this_property": ["Our DFT code, HSE06 single point with band energies (12 atoms, 3×3×3 k-mesh, bands at 7 k-points): 70 s on 16 vCPUs (Intel Xeon).", "Our DFT code, r²SCAN single point with independent-particle optics, 2 runs (12 atoms, 100 k-points): 20 s (1 k-point for the optics, 39 empty bands) and 13 min (58 empty bands, k·p interpolation between the k-points) on 4 vCPUs (Intel Xeon).", "Together these used 71 vCPU-minutes."]}}